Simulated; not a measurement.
{"formula": "Ni3Ir7", "space_group": "C2/m", "property": "magnetic moments under pressure", "method": {"name": "r²SCAN, from cells of slightly less and more volume with the shape and atoms relaxed, at 0 K", "program": "dft", "known_error": "In our tests of r²SCAN on three strongly magnetic metals, the net moment's fall with pressure was within 12% of the measured one in two of them, but three times too small in YFe₂, and in 29 crystals whose d ln m/d ln V was 1 or more, another meta-GGA found no magnetic order in half, and typically differed by a factor of two in the rest."}, "notes": ["The values leave out spin–orbit coupling.", "The remaining notes are on the crystal's structure and ground state.", "r²SCAN can give a metal moments that are too large, or that the real one lacks, and can choose the wrong order."], "values": {"log_moment_slope_with_log_volume": 2.49, "hydrostatic_bulk_modulus_GPa": 311}, "structure": {"cell": {"a": 13.558, "b": 3.766, "c": 5.328, "beta": 101.63}, "sites": [["Ni", "2a", 0, 0, 0], ["Ni", "4i", 0.1981, 0, 0.5981], ["Ir", "2c", 0, 0, 0.5], ["Ir", "4i", 0.2013, 0, 0.107], ["Ir", "4i", 0.3985, 0, 0.6988], ["Ir", "4i", 0.3995, 0, 0.1968]], "relaxed_in": "r²SCAN", "starting_structure": "a calculated one from the Alexandria database"}, "ground_state": {"method": "r²SCAN", "program": "dft", "energy_above_hull_meV_per_atom": 70, "magnetic_order": "ferromagnetic"}, "notes_on_the_results": {"notes": ["With 2% less and more volume (steps of 0.02 in ln V), and the shape and atoms relaxed, in the same magnetic order, the pressure changes by +6.54 and −5.91 GPa, which is a bulk modulus of 311 GPa. Each 1% of volume changes a by 0.33%, b by 0.32% and c by 0.34%, and the angles too.", "The integral of the spin density's size, which is 0.55 μB per atom, changes by −5.05% when squeezed and by +4.89% when stretched, so d ln m/d ln V is 2.49. The net moment changes by −0.240 and +0.231 μB per formula unit."]}, "run_times": {"this_property": ["r²SCAN relaxation in a fixed cell, 7 runs (10 atoms, 756 k-points, spin-polarised): from 34 s to 2.0 min (both of those: 2 steps) on 16 vCPUs, summing to 8.5 min."]}}